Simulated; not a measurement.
{"title": "Selective deposition: binding and first reactions of PhCOOH [benzoic acid] on bare W(110)", "notation": "A star marks what is bound to the surface.", "series": [{"series": "Selective deposition: PhCOOH [benzoic acid] on each surface", "what_changes": "the surface"}, {"series": "Selective deposition: each inhibitor on bare W(110)", "what_changes": "the inhibitor"}], "method": {"slab": "The slab was cut from the bulk crystal, with 4 atomic layers. The lowest 2 are held at the bulk's places. For this record DFT relaxed all but the 32 held atoms of the slab's 64 (W₆₄), in a periodic cell of 10.95 by 10.95 Å at 109° (1.13 nm²) that is 27.5 Å high.", "dft": "Plane-wave PAW DFT, with a cutoff of 540 eV (around which the plane waves fade out), a 3×3 mesh of k-points centred on Γ, Gaussian smearing of 0.2 eV and a dipole correction. Each gas is one molecule in a box, at the same cutoff. Structures were converged on r²SCAN+rVV10's own forces, to 0.03 eV/Å unless a doubt says otherwise, by our optimiser, in which a learned potential only chooses the next point. Each energy is then a single point with a search for lower electronic states, magnetic ones included. The values in optB88-vdW, rev-vdW-DF2 and RPBE are such single points on r²SCAN+rVV10's structures, and not those methods' own minima or saddles. RPBE has no dispersion term, so can put a state that dispersion binds, as it does a large adsorbed molecule, far too high. The values on a finer k-mesh are single points on the same structures.", "search_for_poses": "Poses of the whole molecule were proposed by the learned potential PET-MAD-S 1.6.0 and another learned potential, from 240 starts and by brief heating. DFT relaxed 6 of the lowest. The bound state is the lowest that stayed whole, of those and of the reactions' own starts, and a lower one may exist.", "search_for_reactions": "The sorts of reaction were chosen by rule, from the molecule's groups and the face's sites. Each was searched with the potential PET-MAD (PET-MAD-S 1.6, learned from r²SCAN without spin), with D3(BJ) added, from many docked starts at a few sites of each kind and from the lowest poses, by climbing from half-made bonds and by driving them. DFT followed the likeliest paths of the likeliest sorts, going by their tops and by how firmly their products are held. A product is its own path's, and a lower one may lie at another site. A saddle has a negative curvature in DFT, and was followed down on both sides. No barrier was searched for between the gas, the bound state and a path's own start. A lower path, or another reaction altogether, may exist.", "warnings": "The optimiser's points go through the program's interface for dynamics, which can warn of a trajectory's energy whenever the search jumps to an unrelated structure. A real change of electronic state at a given structure shows against its single point, and is then listed as a doubt.", "states": "All of these are r²SCAN+rVV10's, unless a key names another method. An atom's number is its place in the cell, and a bonded neighbour is any atom within about 1.3 times the sum of the covalent radii, which at a saddle can be a mere contact. Energies count from the surface before the step, with any arriving gas far away. An imaginary wavenumber is from DFT's curvature along a direction that the optimiser's model gave, so its size is a lower limit. Where a molecule has no bound empty level, its LUMO is a state of its box. A d band's centre is taken from 10 eV below the Fermi level to 5 eV above. The dipole is the whole cell's, and is positive where its positive end is on top. Lists of vibrations hold the other atoms still, and so can give a smaller imaginary one. Positions are those of the molecule and the atoms that hold it, with the vacuum along +z."}, "known_errors": ["This method's transition states missed our check against measurements: r²SCAN+rVV10 put 18 of 19, mostly of small molecules on silicon and metals, lower against the gas than experiments do, and was off by 0.38 eV on average (76% of their mean size, or 3.7 decades in a rate at 250 °C), and rev-vdW-DF2 by 0.30 eV (59%). A second check judged r²SCAN+rVV10's mean errors by pass marks that we fixed beforehand. Its measurements are mostly of small molecules, and its desorptions mostly of weakly bound ones, near 200 K. The 55 free-energy barriers to desorption from metals were 22% off, mostly too high, which passes, but is no better than guessing one value for all (rev-vdW-DF2 was 30% off, mostly too low, and misses). Without Au and Ag r²SCAN+rVV10's error is 32%, which would miss. The 31 on bare oxides and graphite were 18% off, which passes (rev-vdW-DF2 was 29% off, and misses). The 20 prefactors of desorption were 1.5 decades off, mostly too high, which only just passes, but is no better than guessing one value for all. The 16 free-energy barriers to a first reaction on metals were 26% off, mostly too low, which misses (rev-vdW-DF2 was 26% off, mostly too low, and misses). The 14 free-energy barriers to a layer's decomposition on metals were 51% off, mostly too high, which misses, and is no better than guessing one value for all (rev-vdW-DF2 was 50% off, and misses). The worst was four times too high, in a perfect layer that left its fragments no free site, and 3 more layers gave no value. The 10 chances that a precursor reacts at a collision were 4.2 decades off, too high in 8, which misses, and is no better than guessing one value for all (rev-vdW-DF2 was 4.0 decades off, too high in 8, and misses). About half of those references are our estimates from the dose that saturates a face, whereas the calculation is for its best site. The 12 chances that H₂ or CH₄ reacts at a collision with a metal were 1.6 decades off, too high in 12, which passes (rev-vdW-DF2 was 1.0 decades off, too high in 10, and passes). The 43 full layers' densities were 27% off, which misses. On metals the outcome was right for 42 of 43 molecules that react on heating, and 18 of 27 that leave whole, which misses. Another 5 of its slowest cases hadn't ended. No rate was checked for a precursor of Mo, Ru or Hf, on a native oxide, or for any precursor on a layer.", "In r²SCAN+rVV10, 39 bound states moved by 0.02 eV on average (1% of the binding), and by 0.2 eV at most. The tops of 34 fastest reactions moved by 0.11 eV (11% of the barrier): four were lower by 0.1 to 0.5 eV, and three were higher, the worst by 0.8 and 1.2 eV. Once a slower reaction's top fell by 0.5 eV, which made it the fastest. Both searches share their potentials and their rules for sites, so they can miss the same path.", "Outside the rates, energies are electronic ones, extrapolated to no smearing, with no zero-point, thermal or entropy terms and no spin–orbit coupling. They hold for this slab and coverage, and the slab's size wasn't varied for this case.", "The face is one ideal slab, without steps, defects or impurities other than any that its description names, and it carries one such molecule in each cell.", "These are calculated steps on ideal slabs, and no forecast of whether or where a film grows, even where the methods agree. A rule that we built on such steps called 22 of 50 published cases of selective deposition rightly (44%), where always saying “no selectivity” gets 25."], "binding": {"value": {"quantity": "adsorption energy, which is negative where it binds. With its sign turned it's the barrier to desorption, if none lies in the way of adsorption", "eV": {"r²SCAN+rVV10": -4.4, "optB88-vdW": -3.42, "rev-vdW-DF2": -3.76, "RPBE": -1.48, "r²SCAN+rVV10 on a finer k-mesh": -4.31}, "agreement": "The slab's 3 methods with dispersion agree on the sign, and span 0.98 eV, or 22% of r²SCAN+rVV10's value. RPBE, without dispersion, has the same sign as r²SCAN+rVV10."}, "relaxed_poses_above_the_lowest_in_r²SCAN+rVV10_eV": "0.00, 0.00, 0.22, 0.48, 0.50, 0.58. These are the relaxations' own energies, before any search for a lower magnetic state.", "held_by": "2 bonds between its O and the face's W and 12 bonds between its C and the face's W", "shortest_distances_Å": {"its O to the face's W": 2.05, "its C to the face's W": 2.19}, "its_most_stretched_bond": "O–C, by 10%", "states": {"the surface alone": {"bonded_neighbours_Å": {"W52": "10 W at 2.68 to 3.16", "W55": "10 W at 2.68 to 3.16"}, "bader_charges_e": {"W52": -0.06, "W55": -0.06}, "work_function_eV": 4.99, "d_band_centres_from_the_fermi_level_eV": {"W52": -0.2, "W55": -0.2}, "dipole_e_Å": 0.06}, "the free molecule": {"bonded_neighbours_Å": {"O65": "C66 1.21", "C72": "H78 1.08, C73 1.39, C71 1.39"}, "bader_charges_e": {"O65": -1.22, "C72": 0.0}, "homo_lumo_gap_eV": {"r²SCAN+rVV10": 4.55}}, "the bound molecule": {"bonded_neighbours_Å": {"W52": "C72 2.19, C73 2.50, C71 2.58, 10 W at 2.72 to 3.20", "W55": "O65 2.05, C66 2.52, 10 W at 2.71 to 3.24", "O65": "C66 1.33, W55 2.05", "C72": "H78 1.08, C73 1.44, C71 1.47, W52 2.19"}, "bader_charges_e": {"W52": 0.34, "W55": 0.41, "O65": -1.17, "C72": -0.2, "sum over the atoms from the gas": -1.86}, "work_function_eV": 4.07, "dipole_e_Å": 0.63}}, "vibrations": {"method": "r²SCAN+rVV10, harmonic, with imaginary wavenumbers written as negative", "moving_atoms": "C7H6O2", "zero_point_energy_less_the_reactants_eV": -0.14, "wavenumbers_per_cm": [3679, 3164, 3162, 3081, 3057, 2883, 1432, 1374, 1363, 1340, 1325, 1298, 1243, 1134, 1119, 1102, 1089, 1008, 982, 946, 901, 893, 877, 860, 734, 689, 672, 659, 599, 567, 553, 540, 530, 510, 479, 373, 371, 303, 288, 255, 249, 239, 165, 146, 112]}, "positions_Å": "W50 6.40 -2.63 12.70; W51 5.49 -0.03 12.67; W52 4.58 2.60 12.72; W55 8.24 0.00 12.81; W63 2.73 -0.01 12.73; W64 1.80 2.60 12.66; O65 7.83 -0.20 14.81; C66 6.61 -0.68 14.61; O67 6.46 -2.08 14.92; C68 5.42 0.11 14.86; C69 4.10 -0.50 14.80; C70 2.90 0.31 14.89; C71 3.06 1.74 14.62; C72 4.35 2.39 14.88; C73 5.53 1.56 14.78; H74 7.30 -2.37 15.31; H75 4.03 -1.54 15.13; H76 2.07 -0.04 15.48; H77 2.19 2.35 14.92; H78 4.39 3.31 15.45; H79 6.48 1.98 15.10"}, "reactions": [{"sort": "scission of its O–H bond", "equation": "PhCOOH → C₇H₅O₂* + H*, by O–H scission", "reacting_bonds": {"where_the_path's_search_began": "with the molecule's H brought to a W atom bonded to ten W, and its O to a W atom bonded to ten W", "bonds_to_break": ["O67–H74"], "pairs_that_the_search_drew_together": ["H74–W50", "O65–W55"]}, "outcome": "One saddle was found on the path. The product has a lower form, which a learned potential found and DFT relaxed, and the way to it wasn't calculated. The reaction energy is that form's.", "values": [{"quantity": "barrier, from the bound molecule to the highest saddle", "eV": {"r²SCAN+rVV10": 0.43, "optB88-vdW": 0.42, "rev-vdW-DF2": 0.38, "RPBE": 0.39, "r²SCAN+rVV10 on a finer k-mesh": 0.42}, "agreement": "The slab's 3 methods with dispersion span 0.05 eV, or 12% of r²SCAN+rVV10's value."}, {"quantity": "energy of the highest saddle, from the reactants apart", "eV": {"r²SCAN+rVV10": -3.97, "optB88-vdW": -3.0, "rev-vdW-DF2": -3.38, "RPBE": -1.09, "r²SCAN+rVV10 on a finer k-mesh": -3.89}, "agreement": "The slab's 3 methods with dispersion agree on the sign, and span 0.97 eV, or 24% of r²SCAN+rVV10's value. RPBE, without dispersion, has the same sign as r²SCAN+rVV10."}, {"quantity": "reaction energy with all the products on the surface, from the reactants apart", "eV": {"r²SCAN+rVV10": -5.74, "optB88-vdW": -4.66, "rev-vdW-DF2": -5.0, "RPBE": -2.7, "r²SCAN+rVV10 on a finer k-mesh": -5.66}, "agreement": "The slab's 3 methods with dispersion agree on the sign, and span 1.08 eV, or 19% of r²SCAN+rVV10's value. RPBE, without dispersion, has the same sign as r²SCAN+rVV10."}], "states": [{"state": "the path's start", "is": "a minimum", "energy_eV": -4.4, "lengths_Å": {"O67–H74": 0.97, "H74–W50": 2.79, "O65–W55": 2.05}, "bonded_neighbours_Å": {"W50": "O67 2.28, 10 W at 2.70 to 3.21", "W55": "O65 2.05, C66 2.52, 10 W at 2.71 to 3.24", "O65": "C66 1.33, W55 2.05", "O67": "H74 0.97, C66 1.44, W50 2.28", "H74": "O67 0.97"}, "bader_charges_e": {"W50": 0.21, "W55": 0.41, "O65": -1.18, "O67": -1.15, "H74": 0.61, "sum over the atoms from the gas": -1.87}, "work_function_eV": 4.06, "dipole_e_Å": 0.64, "other_bonds_since_the_reactants": "W50–O67, W51–C66, W51–C68, W51–C69, W51–C73, W52–C71, W52–C72, W52–C73 and 5 more formed"}, {"state": "the saddle", "is": "a saddle", "energy_eV": -3.97, "lengths_Å": {"O67–H74": 1.25, "H74–W50": 1.99, "O65–W55": 2.02}, "imaginary_wavenumber_per_cm": 1390, "bonded_neighbours_Å": {"W50": "H74 1.99, O67 2.30, 10 W at 2.72 to 3.20", "W55": "O65 2.02, C66 2.58, 10 W at 2.71 to 3.24", "O65": "C66 1.34, W55 2.02", "O67": "H74 1.25, C66 1.36, W50 2.30", "H74": "O67 1.25, W50 1.99"}, "bader_charges_e": {"W50": 0.22, "W55": 0.44, "O65": -1.16, "O67": -1.11, "H74": 0.17, "sum over the atoms from the gas": -2.04}, "work_function_eV": 4.4, "dipole_e_Å": 0.43, "other_bonds_since_the_reactants": "W51–C66, W51–C68, W51–C69, W51–C73, W52–C71, W52–C72, W52–C73, W55–C66 and 4 more formed"}, {"state": "the path's end", "is": "a minimum", "energy_eV": -5.43, "lengths_Å": {"O67–H74": 2.41, "H74–W50": 2.03, "O65–W55": 2.0}, "bonded_neighbours_Å": {"W50": "H74 2.03, O67 2.04, C66 2.59, 10 W at 2.74 to 3.23", "W55": "O65 2.00, C66 2.60, 10 W at 2.72 to 3.25", "O65": "C66 1.35, W55 2.00", "O67": "C66 1.33, W50 2.04", "H74": "W49 1.91, W54 1.97, W50 2.03"}, "bader_charges_e": {"W50": 0.55, "W55": 0.43, "O65": -1.15, "O67": -1.16, "H74": -0.46, "sum over the atoms from the gas": -2.67}, "work_function_eV": 4.44, "dipole_e_Å": 0.4, "other_bonds_since_the_reactants": "W49–H74, W50–C66, W50–O67, W51–C66, W51–C68, W51–C69, W51–C73, W52–C71 and 8 more formed"}, {"state": "the settled product", "bonded_neighbours_Å": {"W50": "O67 2.00, C66 2.56, 10 W at 2.72 to 3.22", "W55": "O65 2.00, C66 2.57, 10 W at 2.71 to 3.25", "O65": "C66 1.35, W55 2.00", "O67": "C66 1.35, W50 2.00", "H74": "W53 1.92, W54 2.04, W49 2.04"}, "bader_charges_e": {"W50": 0.45, "W55": 0.42, "O65": -1.14, "O67": -1.14, "H74": -0.49}, "work_function_eV": 4.42, "dipole_e_Å": 0.41}], "vibrations_at_its_top": {"method": "r²SCAN+rVV10, harmonic, with imaginary wavenumbers written as negative", "moving_atoms": "C7H6O2", "zero_point_energy_less_the_reactants_eV": -0.3, "wavenumbers_per_cm": [3164, 3164, 3062, 3057, 2894, 1432, 1407, 1364, 1348, 1322, 1310, 1298, 1246, 1202, 1099, 1092, 1036, 980, 975, 932, 926, 909, 874, 863, 737, 695, 691, 662, 612, 580, 566, 548, 539, 495, 394, 388, 301, 276, 260, 250, 246, 180, 143, 112, -1394]}, "positions_Å": {"the saddle": "W50 2.75 7.72 12.71; W51 1.84 10.30 12.66; W52 0.92 12.92 12.72; W55 4.59 10.33 12.82; W63 -0.92 10.31 12.73; W64 -1.85 12.92 12.66; O65 4.18 10.21 14.79; C66 2.99 9.61 14.70; O67 2.94 8.27 14.94; C68 1.78 10.39 14.83; C69 0.46 9.78 14.76; C70 -0.74 10.58 14.89; C71 -0.59 12.02 14.63; C72 0.70 12.67 14.88; C73 1.87 11.85 14.76; H74 3.93 7.86 14.30; H75 0.41 8.74 15.09; H76 -1.57 10.21 15.48; H77 -1.47 12.62 14.94; H78 0.74 13.58 15.46; H79 2.82 12.27 15.09", "the settled product": "W49 3.63 5.17 12.64; W50 2.71 7.72 12.81; W51 1.84 10.31 12.65; W52 0.93 12.91 12.73; W53 6.40 5.15 12.63; W54 5.50 7.74 12.65; W55 4.59 10.32 12.82; W63 -0.92 10.31 12.72; W64 -1.84 12.93 12.66; O65 4.18 10.06 14.76; C66 2.96 9.51 14.63; O67 2.85 8.17 14.76; C68 1.79 10.34 14.82; C69 0.45 9.76 14.75; C70 -0.73 10.58 14.88; C71 -0.56 12.02 14.64; C72 0.74 12.64 14.89; C73 1.90 11.80 14.76; H74 5.11 6.05 13.73; H75 0.38 8.72 15.07; H76 -1.57 10.23 15.47; H77 -1.42 12.64 14.95; H78 0.81 13.56 15.47; H79 2.87 12.20 15.08"}}, {"sort": "scission of one of its C–H bonds", "equation": "PhCOOH → C₇H₅O₂* + H*, by C–H scission", "reacting_bonds": {"where_the_path's_search_began": "at a C bonded to two C and one H, over one W atom", "bonds_to_break": ["C71–H77"], "pairs_that_the_search_drew_together": ["H77–W64", "C71–W64"]}, "outcome": "One saddle was found on the path.", "values": [{"quantity": "barrier, from the bound molecule to the highest saddle", "eV": {"r²SCAN+rVV10": 1.02, "optB88-vdW": 0.97, "rev-vdW-DF2": 0.93, "RPBE": 0.97, "r²SCAN+rVV10 on a finer k-mesh": 1.01}, "agreement": "The slab's 3 methods with dispersion span 0.09 eV, or 9% of r²SCAN+rVV10's value."}, {"quantity": "energy of the highest saddle, from the reactants apart", "eV": {"r²SCAN+rVV10": -3.38, "optB88-vdW": -2.45, "rev-vdW-DF2": -2.83, "RPBE": -0.51, "r²SCAN+rVV10 on a finer k-mesh": -3.3}, "agreement": "The slab's 3 methods with dispersion agree on the sign, and span 0.93 eV, or 28% of r²SCAN+rVV10's value. RPBE, without dispersion, has the same sign as r²SCAN+rVV10."}, {"quantity": "reaction energy with all the products on the surface, from the reactants apart", "eV": {"r²SCAN+rVV10": -4.48, "optB88-vdW": -3.46, "rev-vdW-DF2": -3.82, "RPBE": -1.51, "r²SCAN+rVV10 on a finer k-mesh": -4.4}, "agreement": "The slab's 3 methods with dispersion agree on the sign, and span 1.02 eV, or 23% of r²SCAN+rVV10's value. RPBE, without dispersion, has the same sign as r²SCAN+rVV10."}], "states": [{"state": "the saddle", "is": "a saddle", "energy_eV": -3.38, "lengths_Å": {"C71–H77": 1.71, "H77–W64": 1.81, "C71–W64": 2.19}, "imaginary_wavenumber_per_cm": 1095, "bonded_neighbours_Å": {"W64": "H77 1.81, C71 2.19, 10 W at 2.65 to 3.23", "C71": "C72 1.48, C70 1.48, W64 2.19, W52 2.43, W63 2.48", "H77": "W64 1.81"}, "bader_charges_e": {"W64": 0.35, "C71": -0.47, "H77": -0.16, "sum over the atoms from the gas": -2.17}, "work_function_eV": 4.17, "dipole_e_Å": 0.57, "other_bonds_since_the_reactants": "W50–O67, W51–C66, W51–C68, W51–C69, W52–C71, W52–C72, W52–C73, W55–O65 and 4 more formed"}, {"state": "the path's end", "is": "a minimum", "energy_eV": -4.48, "lengths_Å": {"C71–H77": 2.75, "H77–W64": 2.04, "C71–W64": 2.14}, "bonded_neighbours_Å": {"W64": "H77 2.04, C71 2.14, 10 W at 2.69 to 3.25", "C71": "C70 1.48, C72 1.48, W64 2.14, W63 2.45, W52 2.50", "H77": "W61 1.90, W64 2.04, W49 2.05"}, "bader_charges_e": {"W64": 0.51, "C71": -0.54, "H77": -0.49, "sum over the atoms from the gas": -2.59}, "work_function_eV": 4.25, "dipole_e_Å": 0.52, "other_bonds_since_the_reactants": "W49–H77, W50–O67, W51–C66, W51–C68, W51–C69, W52–C71, W52–C72, W52–C73 and 6 more formed"}]}], "rates": {"about": "Rates are by transition-state theory, from each named method's energies on r²SCAN+rVV10's structures, with a value for each temperature. The spread is the range of the methods' logarithms. rev-vdW-DF2 and optB88-vdW are close kin, so their agreement shows little. Gases are ideal, with their translation, rigid rotation, symmetry number and spin. Calculated vibrations are r²SCAN+rVV10's harmonic ones, of the whole molecule and of the surface's light atoms that it engages. A small imaginary one counts as real, and any under 50 cm⁻¹ is raised to that. Estimated vibrations come from a rule of ours, which turns a gas's rigid motions into soft vibrations and is fitted to calculated ones, so their prefactors are only typical ones. On 919 calculated states, most of them outside that fit, it misses the free energy's thermal part by 12% on average (about 13-fold in a rate at 280 °C), and by far more with bulky ligands, so it's shifted to match a like calculated state where there is one. Every site is taken to cover 0.2 nm², to match the calculated one, to ignore its neighbours and to trap each molecule that strikes it while it's empty. Desorption follows from that by detailed balance. “At once” marks a constant over kT/h, about 10¹³ s⁻¹, where this theory fails and no spread is given. A reaction's rate is how fast an unreacted site is converted for good, if that were its only reaction. A product can fall back until its by-product leaves, or until a further step uses it up, which is assumed to take a second. Only the time that a site spends unreacted is counted, so a rate can exceed that step's. An H atom that splits off an arriving molecule on a metal is assumed not to return. The rate includes the wait for a molecule, so it can't exceed the collisions, and methods that all reach that limit may still differ on the barrier. Tunnelling, other conformers and a weakly bound molecule's free gliding are left out, so the spread isn't the whole error. These are single steps on an ideal face, and not rates of growth.", "celsius": [150, 250, 350, 450], "gas_pressure_Pa": 10, "log10_collisions_with_a_site_per_second": [4.4, 4.3, 4.3, 4.2], "the_whole_molecule": {"vibrations": "calculated", "entropy_of_adsorption_J_per_mol_K_at_250_C_and_1_bar": -233, "desorption": {"log10_prefactor_per_second_at_250_C": 20.3, "arrhenius_activation_energy_eV_at_250_C": {"r²SCAN+rVV10": 4.47, "rev-vdW-DF2": 3.83, "optB88-vdW": 3.49}, "log10_rate_constant_per_second": {"r²SCAN+rVV10": [-33.0, -22.8, -15.9, -11.0], "rev-vdW-DF2": [-25.4, -16.7, -10.8, -6.5], "optB88-vdW": [-21.3, -13.3, -8.0, -4.1], "spread": [11.7, 9.5, 7.9, 6.9]}}, "log10_share_of_sites_taken_if_it_did_not_react": {"r²SCAN+rVV10": [0.0, 0.0, 0.0, 0.0], "rev-vdW-DF2": [0.0, 0.0, 0.0, 0.0], "optB88-vdW": [0.0, 0.0, 0.0, 0.0], "spread": [0.0, 0.0, 0.0, 0.0]}}, "reactions": [{"equation": "PhCOOH → C₇H₅O₂* + H*, by O–H scission", "vibrations": "calculated", "over_its_transition_state_from_the_bound_molecule": {"log10_prefactor_per_second_at_250_C": 13.1, "arrhenius_activation_energy_eV_at_250_C": {"r²SCAN+rVV10": 0.28, "rev-vdW-DF2": 0.24, "optB88-vdW": 0.27}, "log10_rate_constant_per_second": {"r²SCAN+rVV10": [9.7, 10.4, 10.8, 11.1], "rev-vdW-DF2": [10.2, 10.8, 11.1, 11.4], "optB88-vdW": [9.8, 10.4, 10.9, 11.2], "spread": [0.5, 0.4, 0.3, 0.3]}}, "log10_reverse_rate_constant_per_second": {"r²SCAN+rVV10": [-7.5, -3.5, -0.8, 1.2], "rev-vdW-DF2": [-5.7, -2.1, 0.4, 2.2], "optB88-vdW": [-6.2, -2.4, 0.1, 2.0], "spread": [1.8, 1.4, 1.2, 1.0]}, "log10_chance_that_a_colliding_molecule_reacts_before_it_leaves": {"r²SCAN+rVV10": [0.0, 0.0, 0.0, 0.0], "rev-vdW-DF2": [0.0, 0.0, 0.0, 0.0], "optB88-vdW": [0.0, 0.0, 0.0, 0.0], "spread": [0.0, 0.0, 0.0, 0.0]}, "log10_rate_per_site_per_second_if_it_were_the_only_reaction": {"r²SCAN+rVV10": [4.4, 4.3, 4.3, 4.2], "rev-vdW-DF2": [4.4, 4.3, 4.3, 4.2], "optB88-vdW": [4.4, 4.3, 4.3, 4.2], "spread": [0.0, 0.0, 0.0, 0.0]}}, {"equation": "PhCOOH → C₇H₅O₂* + H*, by C–H scission", "note": "By r²SCAN+rVV10 at 150 °C its H could return within a second, so its rate holds only if that H is carried off.", "vibrations": "calculated and estimated", "over_its_transition_state_from_the_bound_molecule": {"log10_prefactor_per_second_at_250_C": 13.1, "log10_rate_constant_per_second": {"r²SCAN+rVV10": [2.6, 4.6, 6.0, 7.0], "rev-vdW-DF2": [3.7, 5.5, 6.7, 7.6], "optB88-vdW": [3.3, 5.1, 6.4, 7.3], "spread": [1.1, 0.9, 0.7, 0.6]}}, "log10_rate_per_site_per_second_if_it_were_the_only_reaction": {"r²SCAN+rVV10": [2.6, 4.1, 4.3, 4.2], "rev-vdW-DF2": [3.6, 4.3, 4.3, 4.2], "optB88-vdW": [3.2, 4.3, 4.3, 4.2], "spread": [1.0, 0.2, 0.0, 0.0]}}]}, "run_times": ["placing of the adsorbate's starts, by geometry alone: 3 s on 4 vCPUs (AMD EPYC).", "relaxations with a learned potential, and not DFT, 2 runs (79 atoms): 2 to 22 s each on one shared H100.", "anneals by molecular dynamics, and relaxations with a learned potential, and not DFT, 3 runs (79 atoms): 23 to 70 s each on one shared H100.", "search for poses with the learned potential PET-MAD-S 1.6.0 and D3 (79 atoms): 1,008 s on 16 vCPUs (AMD EPYC).", "r²SCAN+rVV10 relaxation, with the learned potential PET-MAD choosing the steps, 8 runs (64 to 79 atoms): 108 to 582 s each on 16 vCPUs (AMD EPYC, Intel Xeon).", "r²SCAN+rVV10 single point, with a search for lower electronic states, 9 runs (64 to 79 atoms): 536 to 3,618 s each on 16 vCPUs (AMD EPYC, Intel Xeon).", "r²SCAN+rVV10 relaxation of a molecule in the DFT code, with the learned potential PET-MAD choosing the steps (15 atoms): 28 s on 8 vCPUs (AMD EPYC).", "r²SCAN+rVV10 single point of a molecule in the DFT code, with a search for lower electronic states, 2 runs (15 atoms): 114 to 176 s each on 8 vCPUs (Intel Xeon).", "search for the step's paths with the learned potential PET-MAD and D3(BJ), 2 runs (79 atoms): 1,510 to 1,978 s each on 16 vCPUs (AMD EPYC).", "r²SCAN+rVV10 search for saddles and their ends in the DFT code, with the learned potential PET-MAD choosing the steps, 2 runs (79 atoms): 1,659 to 2,101 s each on 32 vCPUs (AMD EPYC).", "rev-vdW-DF2 single point, with a search for lower electronic states, 3 runs (64 to 79 atoms): 257 to 878 s each on 16 vCPUs (AMD EPYC, Intel Xeon).", "optB88-vdW single point, with a search for lower electronic states, 3 runs (64 to 79 atoms): 913 to 1,337 s each on 16 vCPUs (Intel Xeon).", "RPBE single point, with a search for lower electronic states, 3 runs (64 to 79 atoms): 257 to 1,050 s each on 16 vCPUs (AMD EPYC, Intel Xeon).", "r²SCAN+rVV10 single point, with a search for lower electronic states, 2 runs (79 atoms): 2,048 to 4,284 s each on 60 vCPUs (Intel Xeon).", "rev-vdW-DF2 single point of a molecule in the DFT code, with a search for lower electronic states (15 atoms): 95 s on 8 vCPUs (Intel Xeon).", "optB88-vdW single point of a molecule in the DFT code, with a search for lower electronic states (15 atoms): 98 s on 8 vCPUs (Intel Xeon).", "RPBE single point of a molecule in the DFT code, with a search for lower electronic states (15 atoms): 55 s on 8 vCPUs (Intel Xeon).", "r²SCAN+rVV10 single point, with a search for lower electronic states (64 atoms): 587 s on 32 vCPUs (AMD EPYC).", "rev-vdW-DF2 single points on 3 structures in the DFT code, with a search for lower electronic states, 2 runs (79 atoms): 1,129 to 5,286 s each on 16 vCPUs (AMD EPYC, Intel Xeon).", "optB88-vdW single points on 3 structures in the DFT code, with a search for lower electronic states, 2 runs (79 atoms): 2,248 to 3,770 s each on 16 vCPUs (Intel Xeon).", "RPBE single points on 3 structures in the DFT code, with a search for lower electronic states, 2 runs (79 atoms): 996 to 1,649 s each on 16 vCPUs (AMD EPYC, Intel Xeon).", "r²SCAN+rVV10 single points on 3 structures in the DFT code, with a search for lower electronic states, 2 runs (79 atoms): 4,967 to 13,521 s each on 60 vCPUs (Intel Xeon).", "r²SCAN+rVV10 force constants by finite differences in the DFT code, 6 runs (79 atoms): 2,339 to 6,932 s each on 16 vCPUs (AMD EPYC, Intel Xeon).", "r²SCAN+rVV10 force constants by finite differences in the DFT code (15 atoms): 1,093 s on 8 vCPUs (Intel Xeon)."]}